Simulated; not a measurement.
{"formula": "TaNiIr", "space_group": "C2/m", "property": "plasma frequency and Fermi velocity", "method": {"name": "r²SCAN", "program": "The DFT code and BoltzTraP2 26.3.1", "known_error": "In our tests on 28 metals, its plasma frequencies missed the measured ones by 13% in the median and were mostly too high, most of all in the magnets Fe and FeSn, at 1.7 and 2.6 times the measured."}, "notes": ["BoltzTraP2 interpolated the bands from 1813 irreducible k-points. The sums over the Fermi surface are at 300 K, without spin–orbit coupling. The plasma frequency is Drude's, unscreened. All electrons are taken to have one mean free path λ, which isn't calculated. Correlations that make electrons heavier are left out."], "values": {"plasma_frequency_eV": 3.19, "rms_fermi_velocity_1e5_m_per_s": 3.29, "resistivity_times_mean_free_path_1e-16_ohm_m2": 17.1, "lowest_plasma_frequency_eV": 2.95, "highest_plasma_frequency_eV": 3.45, "resistivity_times_mean_free_path_along_best_axis_1e-16_ohm_m2": 15.1, "resistivity_times_mean_free_path_along_worst_axis_1e-16_ohm_m2": 19.1}, "structure": {"cell": {"a": 8.457, "b": 3.918, "c": 5.351, "beta": 104.81}, "sites": [["Ta", "4i", 0.3547, 0, 0.1937], ["Ni", "2a", 0, 0, 0], ["Ni", "2c", 0, 0, 0.5], ["Ir", "4i", 0.3255, 0, 0.6888]], "relaxed_in": "r²SCAN", "starting_structure": "a calculated one from the Alexandria database"}, "ground_state": {"method": "r²SCAN", "program": "dft", "energy_above_hull_meV_per_atom": 41, "magnetic_order": "none"}, "notes_on_the_results": {"notes": ["The plasma frequency is 3.45 eV at 20° from [10−1], 3.14 along b and 2.95 at 6° from [101], with a root mean square of 3.19. On their own k-mesh, these sums have 0.51 states per eV and atom at the Fermi level.", "The resistivity times λ is 15.1 × 10⁻¹⁶ Ω m² at 22° from c, 17.5 along b and 19.1 along [101], with a harmonic mean of 17.1."]}, "run_times": {"this_property": ["r²SCAN single point with band energies (6 atoms, 540 k-points, bands at 262 k-points): 30 s on 4 vCPUs (Intel Xeon).", "r²SCAN single point with band energies, 5 runs (6 atoms, 540 k-points): from 7 s (bands at 614 k-points) to 25 s (bands at 906 k-points) on 16 vCPUs, summing to 69 s.", "BoltzTraP2, band interpolation and Boltzmann transport, 3 runs (6 atoms, 4 bands): from 5 s (262 irreducible k-points) to 14 s (1,813 irreducible k-points) on 4 vCPUs (AMD EPYC), summing to 24 s.", "Together these used 22 vCPU-minutes."]}}